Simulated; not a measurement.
{"formula": "Gd2NF3", "space_group": "Ibam", "property": "orbital make-up of the electronic states", "method": {"name": "r²SCAN, with Löwdin's projections of the states", "program": "our DFT code", "known_error": "In our tests on 61 crystals, our DFT code and VASP agreed within 0.05 eV on a centre and 1 point on a share nine times in ten, but another choice of orbitals often changes a share by 10 to 60% of itself, and typically moves a centre by 0.1 eV, or by 0.3 for an early metal's d and 0.7 for a metal's p."}, "notes": ["Our DFT code projects the states on free atoms' orbitals, made orthogonal by Löwdin's method, and our own script averages over energy, so counts and shares are approximate.", "A shell's centre is the mean energy of the middle 80% of its filled states, over all its element's atoms, and its marks are the means around their 10% and 90% points. Its count includes its share of the bonds, so a formally empty shell has one too.", "What a shell has below the lowest energy that is counted, as in the 2s bands of N, O and F, is left out, so its count can be short.", "r²SCAN puts Gd's filled 4f states about 3 eV too high, and its empty ones too low.", "Energies are from the valence-band top, and states are counted down to −12 eV. A shell may have gaps between its marks, so its centre is a mean and needn't be a level. Weight in a distant band can pull a mark far out, and the centre too.", "The shares of the highest filled and the lowest empty state are means over any states that are degenerate with them. Those within 0.3 eV can differ, since a flatter band nearby can outweigh that state.", "The d shell of Gd is wide enough to take in part of the neighbours' states, so its weight in the filled states can be too high.", "These states are calculated without spin–orbit coupling, which would split Gd 4f.", "The remaining notes are on the crystal's structure and ground state.", "The gap of a halide in r²SCAN is typically 25 to 35% too narrow, by our tests.", "r²SCAN can choose the wrong magnetic order, or give one to a crystal that really has none."], "caution": "Some of these results are doubtful; see the notes after them.", "values": {"filled_shells": {"Gd 5d": {"electrons_per_atom": 1.3, "centre_eV": -3.46, "lower_mark_eV": -9.6, "upper_mark_eV": -0.7}, "Gd 4f": {"electrons_per_atom": 7.1, "centre_eV": -3.27, "lower_mark_eV": -3.5, "upper_mark_eV": -3.2}, "N 2p": {"electrons_per_atom": 4.1, "centre_eV": -1.02, "lower_mark_eV": -1.9, "upper_mark_eV": -0.4}, "F 2p": {"electrons_per_atom": 5.6, "centre_eV": -5.16, "lower_mark_eV": -6.3, "upper_mark_eV": -4.1}}, "shares_within_0.3_eV_of_the_valence_band_top_percent": {"N 2p": 67, "Gd 5d": 21, "Gd 4f": 8, "F 2p": 2, "the rest": 2}, "shares_within_0.3_eV_of_the_conduction_band_bottom_percent": {"Gd 4f": 46, "Gd 5d": 10, "F 2p": 1, "the rest": 42}, "shares_of_the_highest_filled_state_percent": {"N 2p": 69, "Gd 5d": 19, "Gd 4f": 8, "F 2p": 3, "the rest": 2}, "shares_of_the_lowest_empty_state_percent": {"Gd 4f": 30, "Gd 5d": 10, "the rest": 59}}, "structure": {"cell": {"a": 5.804, "b": 10.983, "c": 5.824}, "sites": [["Gd", "8j", 0.2259, 0.1003, 0], ["N", "4a", 0, 0, 0.25], ["F", "4b", 0.5, 0, 0.25], ["F", "8j", 0.0851, 0.2884, 0]], "relaxed_in": "r²SCAN", "starting_structure": "a calculated one, made by putting other elements into a structure from the Materials Project or the Crystallography Open Database and relaxing it with the learned potential PET-OMat"}, "ground_state": {"method": "r²SCAN", "program": "our DFT code", "energy_above_hull_meV_per_atom": 70, "magnetic_order": "antiferromagnetic"}, "notes_on_the_results": {"notes": ["The rest of the states lies in shells that aren't named, such as most elements' outer s, or in no orbital, as between the atoms. At the conduction-band bottom it is so large that the named shells are a poor description. Most metals' empty p shells aren't projected on, so their neighbours' counts and shares take in part of that weight.", "The remaining notes are on the crystal's structure and ground state.", "The crystal lies 70 meV per atom above another structure of this formula, one built by analogy with a form of La₂NF₃, in space group C2/m."]}, "run_times": {"this_property": ["Our DFT code, r²SCAN single point with density of states (12 atoms, 5×5×5 k-mesh, 11×11×11 k-mesh for the density of states, spin-polarised): 2.8 min on 16 vCPUs (Intel Xeon)."]}}